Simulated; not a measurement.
{"subject": "A step of wet etching: the Ga–O bond of Ga(OH)₂(H₂O)–OZn(OH)(H₂O)₂, attacked in water by HF₂⁻, with 3 further water molecules", "context": "The cluster is a free molecule that stands for one site of an oxide of In, Ga, Zn or Sn, such as IGZO or ITO, with no lattice to hold it. A metal starts with at most four neighbours here, fewer than it has in many solids, and so may react far more easily than its film. Its levels include its uptake of water, which is taken to be fast, so they aren't like for like with a nonmetal's. It can take up only the case's own few waters, which it shares with any second metal, so it may still have too few. The etchant is met in buffered and dilute HF. Clusters and etchants are crossed systematically, so this needn't be a workable etch, and one step's rate isn't a film's etch rate.", "cluster_smiles": "[OH][Zn](<-[OH2])(<-[OH2])[O:2][Ga:1]([OH])([OH])<-[OH2]", "etchant_smiles": "[F-:3].F", "numbered_atoms": "1 is the centre, 2 leaves it, and 3 or an atom like it attacks. Protons on N, O, S and halogens are free to move, so the names are of the starting forms.", "total_charge": -1, "method": {"search": "A learned potential (OrbMol-v2), with a correction for the solvent that we fitted to DFT, searched at random for the complexes, intermediates and saddles, with protons passing directly or by way of the other molecules. It kept only paths on which the named etchant breaks the named bond, though a water may bind the centre too, and which leave the cluster's other bonds whole. So an attack by another of the molecules, on another bond or on a capping group may be faster. It also left out structures with a further bridge to a metal, which can be much lower. Most of that search ran on a quicker network that we taught to copy the potential, which then refined the lowest. A second search tried more of the waters on each metal, and other ways of sharing them and their protons, at the minima and saddles of the likelier paths, and a third did so again at those that then seemed to decide the barrier. DFT converged those that seemed clearly lower, and ωB97M-V chose among them. B3LYP-D4 binds each of a metal's ligands about 10 kJ/mol more weakly than ωB97M-V. That, and its liking for H₃O⁺, were then allowed for in choosing those forms, the paths and the side wells. All structures are closed shells, so no path by way of radicals, or of the solid's own electrons and holes, was searched.", "structures_and_vibrations": "B3LYP-D4 in PySCF, in a C-PCM continuum of water with SMD's radii (but at least 2 Å for metals), then converged the lowest candidates, followed each saddle downhill to both its ends by relaxations in short steps, and gave the vibrations, by differences of its forces. Its basis is def2-SVP on H to F, and def2-TZVP on heavier atoms without the main groups' f functions, with diffuse functions on N, chalcogens and halogens. Every structure, vibration and energy here is from DFT or beyond. ", "energies": "Final energies are single points by PySCF, in the def2-TZVPD basis with density fitting, in SMD's continuum of water at 25 °C, with SMD18's radii for Br and I and at least 2 Å for each metal. Elements past Kr have def2's scalar-relativistic core potentials, and there is no other relativity, no spin–orbit coupling and no counterpoise correction. The second continuum is C-PCM, with 1.2 times the van der Waals radii (1.32 Å for H, and at least 2.4 Å for metals) and no surface tensions. The values in a vacuum are on the same structures. There most ions with two or more negative charges don't bind their last electrons, which only the basis holds in. CCSD(T) is a composite estimate of its basis limit in a vacuum, with ωB97M-V's solvation energy added: Hartree–Fock in quadruple zeta, MP2's correlation extrapolated from triple and quadruple zeta (both by PySCF), and Psi4's DLPNO-CCSD(T) less its local MP2 in triple zeta, with its normal cut-offs, but for a tight one on pairs and looser ones on triples. The bases are jun-cc-pV(n+d)Z for H, B to F and Al to Cl, cc-pwCVnZ for the d block, and aug-cc-pwCVnZ less its highest diffuse shell for the heavier p block, with core potentials from Cu on. The d block's outer cores and the heavier p block's d shells are correlated, and other cores are frozen. On 14 small reactions of ours, the local approximation was 0.014 eV (0.6% of their mean size) from canonical CCSD(T) on average, and at most 0.04 eV (3%), and bound every complex a little too weakly.", "charges_and_bond_orders": "Charges, Wiberg's bond orders (both in intrinsic atomic orbitals) and frontier levels are ωB97M-V's in SMD. Atoms are numbered by their lines in that point's own structure, and angles are in degrees.", "free_energies": "A free energy adds to each method's energy the zero-point and thermal terms of a rigid rotor and harmonic oscillator, with Grimme's free-rotor entropy for soft modes, at 1 mol/L. Each state is the lowest arrangement that was found for it, with no symmetry number or entropy of conformers, so values are for one bond. Changes of conformer and of hydrogen bonds, the moves of protons away from an intermediate's centre or within the reactants' and products' complexes, and a metal's uptake of water are all taken to be fast.", "barriers_and_rates": "The barrier is the largest rise in free energy along the path, from the separate reactants, their complex, or any intermediate that is reached before that rise's top. B3LYP-D4, with estimated thermal terms, judges which minima off the path are so reached. But where such a minimum seemed deep enough to raise the barrier, and its way in lay within about 30 kJ/mol of that top, ωB97M-V at 25 °C settles it for all methods. Every method's barrier is along the path that is lowest by ωB97M-V, which needn't be its own lowest. Rates are Eyring's, with no tunnelling or recrossing. The continuum is that of pure water at 25 °C at every temperature, which is a rough stand-in for a hot or concentrated bath, and its own entropy is counted in the energy. Bringing molecules together costs a gas's entropy here, so a barrier from the separate reactants probably grows too fast with temperature, by roughly 15 kJ/mol in 100 K, and these rates give no reliable activation energy."}, "known_errors": "These calculations missed their check against measurements, in every method. On 31 measured rates of molecules in water, ωB97M-V's barriers are 13 kJ/mol (17%) off on average, which is over a hundredfold in rate. It orders 49 of 53 clearly different pairs of molecules' rates rightly, but its differences are about as far off as the measured ones are large. Against 19 etch rates of Si, Ge and their compounds, each taken as one site's barrier, it's 27 kJ/mol (30%) off, and orders only 16 of 21 clear pairs rightly, so it doesn't predict selectivities. Its 22 activation energies are 30 kJ/mol (51%) too low on average. No molecule tested an oxidation, fluoride's attack on Si, or any bond of Si or Ge but Si–O, and nothing tested HfO₂, ZrO₂, a low-k film or any III–V compound but AlN. For metals, ωB97M-V's barriers are 15 kJ/mol (29%) too low on average for eight exchanges on dissolved Al and Ga. Against nine etch rates of metals' oxides they are 44 (54%) too low, and order only 8 of 14 clear pairs rightly. In our own tests, three new searches in place of the one, with an earlier and less thorough way of following them up, moved 102 barriers by 4 kJ/mol (6%) on average, 13 of them by over 10, and by at most 26. Converging and vibrating the structures again in a triple-zeta basis on every atom moved 21 smaller cases' barriers by 1.2 kJ/mol (1.4%) on average, and by at most 4. The forces leave out the grid's response. Adding it, on a finer grid, moved 34 structures' free energies by 0.3 kJ/mol on average (0.4% of a typical barrier), and by at most 3.", "separate_reactants": {"about": "The zero of every level is the cluster alone at 1 mol/L, and the etchant together with its waters at 1 mol/L, each in the continuum. The cluster's form has OH(Ga) and OH(Ga)(Zn) in place of the named form's O(Ga)(Zn) and OH₂(Ga), since none was found that is clearly lower by ωB97M-V. Its metal has taken up no more water there, so the other levels include any that it then binds. The etchant's waters are arranged as in a further search, for forms with fewer hydrogen bonds, whose softer vibrations lower the free energy. ", "cluster": {"centre": "Ga6", "centre's_charge": 1.37, "centre's_neighbours": [{"atoms": "Ga6–O5", "group": "OH(Zn), which leaves", "length_ang": 1.907, "bond_order": 0.54, "charge": -0.97, "hydrogen_bonds_accepted": 0}, {"atoms": "Ga6–O7", "group": "OH", "length_ang": 1.865, "bond_order": 0.61, "charge": -0.89, "hydrogen_bonds_accepted": 1, "angle_from_the_leaving_atom": 97}, {"atoms": "Ga6–O8", "group": "OH", "length_ang": 1.834, "bond_order": 0.72, "charge": -0.93, "hydrogen_bonds_accepted": 0, "angle_from_the_leaving_atom": 114}, {"atoms": "Ga6–O9", "group": "OH", "length_ang": 1.868, "bond_order": 0.61, "charge": -0.89, "hydrogen_bonds_accepted": 1, "angle_from_the_leaving_atom": 106}], "highest_filled_eV": -10.347, "lowest_empty_eV": 0.293}, "etchant_with_its_waters": {"molecules": "HF₂⁻ + 3 H₂O", "highest_filled_eV": -11.33, "imaginary_modes_counted_as_real_per_cm": ["52i"]}}, "mechanism": "binding first: the metal takes a new group, beside its waters or in place of one, and the bond breaks afterwards", "lowest_path_found": [{"point": "the reactants' complex", "molecules": "GaZnH₁₂O₈⁺ + 2 F⁻ + 2 H₂O", "free_energy_at_25_C_kJ_per_mol": {"ωB97M-V": -10.3, "PBE0-D3(BJ)": -12.2, "r²SCAN-D4": -24.7, "LC-ωPBE-D3(BJ)": -4.6}, "energy_without_thermal_terms_by_ωB97M-V_kJ_per_mol": -102.4, "centre": "Ga6", "centre's_charge": 1.34, "centre's_neighbours": [{"atoms": "Ga6–O5", "group": "OH(Zn), which leaves", "length_ang": 1.907, "bond_order": 0.53, "charge": -0.96, "hydrogen_bonds_accepted": 0}, {"atoms": "Ga6–O7", "group": "OH", "length_ang": 1.835, "bond_order": 0.71, "charge": -0.98, "hydrogen_bonds_accepted": 0, "angle_from_the_leaving_atom": 112}, {"atoms": "Ga6–O8", "group": "OH", "length_ang": 1.851, "bond_order": 0.68, "charge": -0.95, "hydrogen_bonds_accepted": 0, "angle_from_the_leaving_atom": 110}, {"atoms": "Ga6–O9", "group": "OH", "length_ang": 1.877, "bond_order": 0.59, "charge": -0.9, "hydrogen_bonds_accepted": 1, "angle_from_the_leaving_atom": 99}]}, {"point": "saddle 1", "what": "Between the two ends of its descents, Ga6–F11 forms.", "unstable_mode_per_cm": "91i", "that_mode_mostly_changes": ["Ga6–F11"], "free_energy_at_25_C_kJ_per_mol": {"ωB97M-V": 5.7, "PBE0-D3(BJ)": 9.7, "r²SCAN-D4": -9.1, "LC-ωPBE-D3(BJ)": 15.6, "ωB97M-V in C-PCM": -8.6}, "energy_without_thermal_terms_by_ωB97M-V_kJ_per_mol": -90.7, "centre": "Ga6", "centre's_charge": 1.31, "centre's_neighbours": [{"atoms": "Ga6–O5", "group": "OH(Zn), which leaves", "length_ang": 1.904, "bond_order": 0.54, "charge": -0.96, "hydrogen_bonds_accepted": 0}, {"atoms": "Ga6–O7", "group": "OH", "length_ang": 1.851, "bond_order": 0.68, "charge": -0.95, "hydrogen_bonds_accepted": 0, "angle_from_the_leaving_atom": 115}, {"atoms": "Ga6–O8", "group": "OH", "length_ang": 1.874, "bond_order": 0.59, "charge": -0.91, "hydrogen_bonds_accepted": 1, "angle_from_the_leaving_atom": 111}, {"atoms": "Ga6–O9", "group": "OH", "length_ang": 1.886, "bond_order": 0.6, "charge": -0.9, "hydrogen_bonds_accepted": 1, "angle_from_the_leaving_atom": 98}, {"atoms": "Ga6–F11", "group": "F", "length_ang": 2.592, "bond_order": 0.14, "charge": -0.71, "hydrogen_bonds_accepted": 1, "angle_from_the_leaving_atom": 80}]}, {"point": "intermediate 1", "what": "an intermediate with the bond whole, and a new group other than water on the metal", "molecules": "GaZnH₈O₆F + F⁻ + 4 H₂O", "free_energy_at_25_C_kJ_per_mol": {"ωB97M-V": -3.8, "PBE0-D3(BJ)": -11.5, "r²SCAN-D4": -19.5, "LC-ωPBE-D3(BJ)": 0.4, "ωB97M-V in C-PCM": -16.4}, "energy_without_thermal_terms_by_ωB97M-V_kJ_per_mol": -100.5, "centre": "Ga6", "centre's_charge": 1.4, "centre's_neighbours": [{"atoms": "Ga6–O5", "group": "OH(Zn), which leaves", "length_ang": 1.875, "bond_order": 0.59, "charge": -0.98, "hydrogen_bonds_accepted": 0}, {"atoms": "Ga6–O7", "group": "OH", "length_ang": 1.857, "bond_order": 0.61, "charge": -0.87, "hydrogen_bonds_accepted": 2, "angle_from_the_leaving_atom": 105}, {"atoms": "Ga6–O8", "group": "OH", "length_ang": 1.846, "bond_order": 0.66, "charge": -0.88, "hydrogen_bonds_accepted": 1, "angle_from_the_leaving_atom": 113}, {"atoms": "Ga6–F10", "group": "F", "length_ang": 1.829, "bond_order": 0.57, "charge": -0.64, "hydrogen_bonds_accepted": 0, "angle_from_the_leaving_atom": 107}]}, {"point": "saddle 2", "what": "Between the two ends of its descents, Ga6–O5 breaks.", "unstable_mode_per_cm": "88i", "that_mode_mostly_changes": ["O5–Ga6"], "free_energy_at_25_C_kJ_per_mol": {"ωB97M-V": 14.7, "PBE0-D3(BJ)": 12.3, "r²SCAN-D4": 0.4, "LC-ωPBE-D3(BJ)": 20.2, "ωB97M-V in C-PCM": -0.4}, "energy_without_thermal_terms_by_ωB97M-V_kJ_per_mol": -75.0, "centre": "Ga6", "centre's_charge": 1.33, "centre's_neighbours": [{"atoms": "Ga6–O5", "group": "OH(Zn), which leaves", "length_ang": 2.681, "bond_order": 0.15, "charge": -1.03, "hydrogen_bonds_accepted": 1}, {"atoms": "Ga6–O7", "group": "OH", "length_ang": 1.873, "bond_order": 0.6, "charge": -0.9, "hydrogen_bonds_accepted": 1, "angle_from_the_leaving_atom": 83}, {"atoms": "Ga6–O8", "group": "OH", "length_ang": 1.852, "bond_order": 0.67, "charge": -0.95, "hydrogen_bonds_accepted": 0, "angle_from_the_leaving_atom": 79}, {"atoms": "Ga6–O9", "group": "OH", "length_ang": 1.869, "bond_order": 0.6, "charge": -0.91, "hydrogen_bonds_accepted": 1, "angle_from_the_leaving_atom": 80}, {"atoms": "Ga6–F10", "group": "F", "length_ang": 1.873, "bond_order": 0.51, "charge": -0.68, "hydrogen_bonds_accepted": 0, "angle_from_the_leaving_atom": 178}]}, {"point": "the products' complex", "molecules": "ZnH₉O₅⁺ + GaH₃O₃F⁻ + F⁻ + 2 H₂O", "free_energy_at_25_C_kJ_per_mol": {"ωB97M-V": -2.9, "PBE0-D3(BJ)": -4.5, "r²SCAN-D4": -17.5, "LC-ωPBE-D3(BJ)": 6.1, "ωB97M-V in C-PCM": -22.3}, "energy_without_thermal_terms_by_ωB97M-V_kJ_per_mol": -99.9, "centre": "Ga6", "centre's_charge": 1.41, "centre's_neighbours": [{"atoms": "Ga6–O5", "group": "OH(Zn), which leaves", "length_ang": 6.093, "bond_order": 0, "charge": -1.11, "hydrogen_bonds_accepted": 1}, {"atoms": "Ga6–O7", "group": "OH", "length_ang": 1.85, "bond_order": 0.65, "charge": -0.9, "hydrogen_bonds_accepted": 1}, {"atoms": "Ga6–O8", "group": "OH", "length_ang": 1.855, "bond_order": 0.63, "charge": -0.89, "hydrogen_bonds_accepted": 1}, {"atoms": "Ga6–O9", "group": "OH", "length_ang": 1.864, "bond_order": 0.6, "charge": -0.87, "hydrogen_bonds_accepted": 2}, {"atoms": "Ga6–F10", "group": "F", "length_ang": 1.837, "bond_order": 0.56, "charge": -0.65, "hydrogen_bonds_accepted": 0}]}], "barrier": {"at_25_C_kJ_per_mol": {"ωB97M-V": 28.2, "PBE0-D3(BJ)": 25.1, "r²SCAN-D4": 29.8}, "range_over_the_methods_kJ_per_mol": 5.1, "that_range_as_percent_of_ωB97M-V's_barrier": 18, "by_ωB97M-V_it_runs": "from intermediate 2, a side well that is reached more easily than that top, to saddle 2", "its_parts_by_ωB97M-V_kJ_per_mol": {"energy_in_a_vacuum": 37.0, "the_continuum": -2.1, "zero_point_energy": -4.1, "thermal_enthalpy": 0.1, "minus_T_times_entropy": -2.6}, "the_same_rise_by_the_structures'_B3LYP-D4_kJ_per_mol": 25.9}, "rates": [{"celsius": 25, "barrier_by_ωB97M-V_kJ_per_mol": 28.2, "log10_of_the_rate_per_second_with_1_mol_per_L_of_etchant": {"ωB97M-V": 7.9, "PBE0-D3(BJ)": 8.4, "r²SCAN-D4": 7.6, "LC-ωPBE-D3(BJ)": 8.5, "ωB97M-V in C-PCM": 8.5}}, {"celsius": 80, "barrier_by_ωB97M-V_kJ_per_mol": 28.3, "log10_of_the_rate_per_second_with_1_mol_per_L_of_etchant": {"ωB97M-V": 8.7, "PBE0-D3(BJ)": 9.0, "r²SCAN-D4": 8.5, "LC-ωPBE-D3(BJ)": 7.9, "ωB97M-V in C-PCM": 9.2}}], "other_minima": [{"point": "intermediate 2", "what": "an intermediate with the bond whole, and a new group other than water on the metal", "molecules": "GaZnH₈O₆F₂⁻ + 4 H₂O", "free_energy_at_25_C_kJ_per_mol": {"ωB97M-V": -13.5, "PBE0-D3(BJ)": -12.8, "r²SCAN-D4": -29.4, "LC-ωPBE-D3(BJ)": -2.7, "ωB97M-V in C-PCM": -25.1}, "energy_without_thermal_terms_by_ωB97M-V_kJ_per_mol": -109.8, "centre": "Ga6", "centre's_charge": 1.33, "centre's_neighbours": [{"atoms": "Ga6–O5", "group": "OH(Zn), which leaves", "length_ang": 1.929, "bond_order": 0.51, "charge": -0.97, "hydrogen_bonds_accepted": 0}, {"atoms": "Ga6–O7", "group": "OH", "length_ang": 1.869, "bond_order": 0.65, "charge": -0.96, "hydrogen_bonds_accepted": 0, "angle_from_the_leaving_atom": 117}, {"atoms": "Ga6–O8", "group": "OH", "length_ang": 1.889, "bond_order": 0.58, "charge": -0.89, "hydrogen_bonds_accepted": 1, "angle_from_the_leaving_atom": 122}, {"atoms": "Ga6–F10", "group": "F", "length_ang": 1.971, "bond_order": 0.4, "charge": -0.66, "hydrogen_bonds_accepted": 1, "angle_from_the_leaving_atom": 87}, {"atoms": "Ga6–F11", "group": "F", "length_ang": 1.949, "bond_order": 0.41, "charge": -0.65, "hydrogen_bonds_accepted": 1, "angle_from_the_leaving_atom": 89}]}], "ways_into_side_wells": [{"from": "intermediate 1", "to": "intermediate 2", "point": "saddle 3", "what": "Between the two ends of its descents, Ga6–F11 forms.", "unstable_mode_per_cm": "91i", "that_mode_mostly_changes": ["Ga6–F11"], "free_energy_at_25_C_kJ_per_mol": {"ωB97M-V": 6.3, "PBE0-D3(BJ)": 6.3, "r²SCAN-D4": -6.7, "LC-ωPBE-D3(BJ)": 14.4, "ωB97M-V in C-PCM": -7.1}, "energy_without_thermal_terms_by_ωB97M-V_kJ_per_mol": -87.1, "centre": "Ga6", "centre's_charge": 1.36, "centre's_neighbours": [{"atoms": "Ga6–O5", "group": "OH(Zn), which leaves", "length_ang": 1.902, "bond_order": 0.53, "charge": -0.96, "hydrogen_bonds_accepted": 0}, {"atoms": "Ga6–O7", "group": "OH", "length_ang": 1.857, "bond_order": 0.62, "charge": -0.9, "hydrogen_bonds_accepted": 1, "angle_from_the_leaving_atom": 112}, {"atoms": "Ga6–O8", "group": "OH", "length_ang": 1.841, "bond_order": 0.69, "charge": -0.95, "hydrogen_bonds_accepted": 0, "angle_from_the_leaving_atom": 114}, {"atoms": "Ga6–F10", "group": "F", "length_ang": 1.851, "bond_order": 0.53, "charge": -0.67, "hydrogen_bonds_accepted": 0, "angle_from_the_leaving_atom": 99}, {"atoms": "Ga6–F11", "group": "F", "length_ang": 2.627, "bond_order": 0.13, "charge": -0.67, "hydrogen_bonds_accepted": 2, "angle_from_the_leaving_atom": 89}]}], "net_reaction": {"about": "That bond's reaction with the neutral reagent, between separate molecules in the continuum with no explicit water, each at 1 mol/L but for water, which is pure. The form of [OH][Zn](<-[OH2])(<-[OH2])[O][Ga]([OH])([OH])<-[OH2] that is used has OH(Ga) and OH(Ga)(Zn) in place of the named form's O(Ga)(Zn) and OH₂(Ga), since none was found that is clearly lower by ωB97M-V. Against eight measured equilibria, ωB97M-V's net reactions are 28 kJ/mol (109%) too favourable for the four in which HF replaces a borate's OH, and 6 (47%) off on average for the rest. Against the NBS tables (Wagman et al., J. Phys. Chem. Ref. Data 11, Suppl. 2, 1982), ωB97M-V in SMD hydrates a lone HF 14 kJ/mol (43%) too weakly, and a water 4 kJ/mol (16%) too strongly, which by itself makes the side with HF too high.", "smiles": "F + [OH][Zn](<-[OH2])(<-[OH2])[O][Ga]([OH])([OH])<-[OH2] >> [OH][Ga]([OH])(<-[OH2])[F] + [OH][Zn]([OH])(<-[OH2])<-[OH2]", "free_energy_at_25_C_kJ_per_mol": {"ωB97M-V": 22.8, "PBE0-D3(BJ)": 30.5, "r²SCAN-D4": 28.4, "LC-ωPBE-D3(BJ)": 25.2, "CCSD(T)": 21.6, "ωB97M-V in C-PCM": 46.2}, "energy_without_thermal_terms_by_ωB97M-V_kJ_per_mol": 54.6}, "other_saddles_or_held_points": {"about": "These are the structures' own B3LYP-D4 energies, with no thermal terms, above the reactants' complex. None is on the paths above.", "list": [{"between": ["the products' complex", "intermediate 2"], "is_a_saddle": true, "energy_kJ_per_mol": 43.3, "changing_bonds_ang": ["O–Ga 2.81"]}]}, "starts_in_the_search": 10781, "series": ["Ga(OH)₂(H₂O) bound to a metal through O, in which what changes is the group that leaves", "Ga(OH)₂(H₂O)–OZn(OH)(H₂O)₂ with each etchant"], "structures_ang": {"the separate cluster": ["O -1.766 -0.683 -3.042", "Zn -0.853 -0.131 -1.487", "O -1.655 1.372 -0.321", "O 0.998 0.694 -1.856", "O -0.300 -1.306 0.049", "Ga 0.773 -0.483 1.394", "O -0.470 0.799 1.933", "O 1.454 -1.656 2.628", "O 2.139 0.405 0.481", "H -2.630 -1.054 -2.815", "H -1.282 1.260 0.613", "H -2.621 1.342 -0.241", "H 1.544 0.648 -1.005", "H 0.982 1.625 -2.127", "H -0.065 1.530 2.424", "H 0.753 -2.093 3.135", "H 0.032 -2.173 -0.229", "H 2.968 -0.097 0.465"], "the reactants' complex": ["O 0.769 0.901 -0.975", "Zn -0.927 -0.110 -0.474", "O -1.861 -0.665 -2.249", "O -0.127 -2.077 -0.513", "O -1.181 -0.276 1.516", "Ga -0.765 1.088 2.781", "O 1.039 1.236 3.083", "O -1.569 0.713 4.406", "O -1.558 2.553 1.914", "F -0.093 -2.239 -3.117", "F 2.446 0.639 0.882", "O 1.678 -0.344 -3.205", "O 2.184 -1.920 0.860", "O -2.203 1.583 -0.415", "H 1.170 0.483 -1.783", "H -2.049 0.076 -2.845", "H 2.558 -0.732 -3.089", "H 0.021 -2.296 -1.471", "H 0.760 -2.082 -0.062", "H 1.559 1.032 2.269", "H -2.532 0.797 4.351", "H -0.972 3.324 1.899", "H -1.224 -1.285 -2.735", "H 1.464 0.824 -0.240", "H -2.041 2.206 -1.140", "H 1.046 -1.119 -3.219", "H 2.961 -2.302 0.425", "H 2.348 -0.930 0.881", "H -0.918 -1.156 1.825", "H -1.983 2.076 0.439"], "saddle 1": ["O 1.590 -0.247 -1.524", "Zn 0.059 1.014 -0.830", "O -0.246 1.429 -2.868", "O -1.499 -0.284 -0.537", "O 1.040 1.093 0.964", "Ga 0.184 0.382 2.509", "O 0.430 1.370 4.055", "O -1.541 -0.227 2.102", "O 1.214 -1.187 2.695", "F 0.349 -0.881 -3.719", "F -1.260 2.502 2.139", "O 1.756 -2.229 0.300", "O -1.044 -2.412 -2.135", "O -0.856 2.781 -0.262", "H 1.263 -0.627 -2.383", "H -0.093 0.549 -3.341", "H 1.555 -1.867 1.213", "H -1.358 -1.151 -1.002", "H -1.578 -0.437 0.451", "H -0.110 2.166 3.915", "H -2.078 0.583 2.146", "H 0.822 -1.814 3.320", "H -1.154 1.702 -3.070", "H 1.687 -1.005 -0.885", "H -1.063 2.706 0.757", "H 2.639 -2.619 0.370", "H -0.420 -3.046 -1.751", "H -0.506 -1.884 -2.791", "H 1.917 0.692 0.871", "H -1.699 2.949 -0.709"], "intermediate 1": ["O 2.605 -1.657 -0.626", "Zn 1.399 -0.172 -0.607", "O 2.110 1.445 -1.621", "O 1.110 0.621 1.238", "O -0.494 -0.477 -1.219", "Ga -1.827 0.784 -0.832", "O -1.476 1.343 0.903", "O -1.835 2.222 -1.988", "O -1.707 -1.031 2.381", "F -3.425 -0.103 -0.895", "F 0.875 -1.219 2.939", "O 0.492 3.499 -1.748", "O -1.168 -2.688 0.193", "O 1.356 -3.175 1.219", "H 2.627 -2.072 -1.500", "H 2.389 1.262 -2.531", "H 1.497 2.247 -1.667", "H 0.202 1.021 1.227", "H 1.060 -0.110 1.946", "H -1.903 2.177 1.149", "H -2.001 1.962 -2.907", "H -0.763 -1.124 2.671", "H -1.727 -0.153 1.938", "H 1.210 -2.489 1.921", "H 0.462 3.976 -0.904", "H -0.407 3.075 -1.846", "H -1.496 -2.150 0.954", "H -0.759 -1.347 -0.808", "H 1.868 -2.687 0.517", "H -0.274 -2.979 0.503"], "saddle 2": ["O -1.229 0.855 -0.248", "Zn -0.439 -0.805 0.596", "O -1.937 -2.126 0.851", "O 0.714 -1.710 -0.794", "O 0.738 -0.107 1.939", "Ga 2.254 1.664 0.615", "O 2.436 0.244 -0.592", "O 3.162 1.571 2.226", "O 0.601 2.536 0.566", "F 3.336 2.921 -0.256", "F -0.663 -1.951 -2.920", "O -0.318 1.933 3.248", "O -1.386 0.526 -2.904", "O -2.586 -2.963 -1.535", "H -1.283 0.786 -1.242", "H -2.714 -1.769 1.312", "H -2.261 -2.458 -0.050", "H 1.226 -0.802 2.402", "H 1.440 -1.021 -0.880", "H 2.978 0.518 -1.346", "H 2.669 0.989 2.822", "H -0.555 1.577 -0.033", "H 0.251 2.584 1.478", "H -1.090 -0.427 -2.983", "H 0.328 2.248 3.897", "H 0.090 1.105 2.856", "H 0.238 -1.797 -1.677", "H -0.712 1.043 -3.368", "H -3.419 -2.589 -1.858", "H -1.871 -2.575 -2.122"], "the products' complex": ["O 2.584 1.571 0.440", "Zn 0.972 0.232 1.155", "O -0.738 -1.015 1.749", "O 1.116 -0.833 -0.615", "O 1.883 -0.247 2.799", "Ga -2.445 -0.386 -1.488", "O -1.635 0.256 -3.023", "O -2.625 0.982 -0.247", "O -1.410 -1.757 -0.766", "F -4.099 -1.076 -1.886", "F 1.071 3.047 -0.996", "O -0.305 1.787 0.778", "O 0.966 0.958 -2.598", "O 0.862 -2.570 3.401", "H 2.125 2.211 -0.183", "H -1.094 -1.436 0.928", "H -0.350 -1.736 2.296", "H 2.829 -0.051 2.757", "H 0.252 -1.305 -0.749", "H -2.152 0.964 -3.435", "H -3.190 0.721 0.496", "H 3.236 1.098 -0.098", "H -1.640 -2.638 -1.097", "H 0.013 0.771 -2.792", "H -1.183 1.480 0.404", "H 0.114 2.364 0.075", "H 1.155 -0.184 -1.377", "H 0.972 1.795 -2.065", "H 1.325 -3.275 2.924", "H 1.392 -1.729 3.215"], "intermediate 2": ["O 1.808 -2.374 1.376", "Zn 1.060 -0.647 1.021", "O 1.721 0.906 2.195", "O -0.914 -0.755 1.442", "O 1.380 0.218 -0.738", "Ga 0.089 0.944 -1.975", "O 0.664 1.211 -3.733", "O -1.665 1.400 -1.440", "O 0.251 -4.155 0.204", "F 0.712 2.724 -1.403", "F -0.488 -0.871 -2.387", "O -1.929 1.708 1.132", "O -1.675 -2.331 -0.545", "O 0.501 3.012 1.217", "H 2.725 -2.430 1.069", "H 1.500 0.829 3.136", "H 1.288 1.761 1.867", "H -1.330 -1.327 0.729", "H -1.362 0.132 1.399", "H 1.048 2.096 -3.808", "H -2.256 0.670 -1.677", "H 0.728 -4.530 -0.551", "H 0.894 -3.504 0.628", "H -0.425 2.696 1.325", "H -2.833 1.958 1.371", "H -1.901 1.640 0.121", "H -1.024 -3.046 -0.340", "H 2.043 0.912 -0.597", "H 0.638 2.958 0.235", "H -1.251 -1.807 -1.272"], "saddle 3": ["O 2.198 -0.461 2.379", "Zn 1.255 -0.068 0.759", "O 0.515 1.821 0.861", "O -0.361 -1.321 0.600", "O 1.991 0.031 -1.078", "Ga 1.148 0.496 -2.718", "O -0.394 -0.493 -3.020", "O 1.279 2.282 -3.147", "O 0.083 -0.394 4.004", "F 2.335 -0.296 -3.896", "F -0.719 1.721 -1.333", "O -2.376 0.409 0.159", "O -0.131 -2.762 -1.645", "O -1.484 1.439 2.657", "H 2.603 -1.340 2.351", "H -0.187 1.834 1.564", "H 0.017 1.908 -0.015", "H -0.290 -1.919 -0.195", "H -1.183 -0.783 0.453", "H -1.102 -0.019 -2.552", "H 0.576 2.710 -2.631", "H 0.904 -0.477 3.429", "H -0.301 -1.283 4.024", "H -1.969 0.993 1.933", "H -3.193 0.155 -0.295", "H -1.837 0.944 -0.493", "H -0.875 -3.353 -1.835", "H 2.764 -0.531 -1.233", "H -1.004 0.724 3.143", "H -0.263 -1.964 -2.234"]}, "run_times": ["search by a learned potential (OrbMol-v2) plus a model of solvation (30 atoms): 1,034 s on 32 vCPUs (AMD EPYC).", "convergence of saddles, with the descents to their ends, by B3LYP-D4 in C-PCM water, in PySCF, 7 runs (30 atoms): 590 to 1,225 s each on 16 vCPUs (AMD EPYC, Intel Xeon).", "relaxation of the lowest candidates by B3LYP-D4 in C-PCM water, in PySCF, 7 runs (30 atoms): 313 to 664 s each on 16 vCPUs (AMD EPYC).", "search by a learned potential (OrbMol-v2) plus a model of solvation, 8 runs (11 to 30 atoms): 84 to 1,637 s each on 16 vCPUs (AMD EPYC, Intel Xeon).", "vibrations by B3LYP-D4 in C-PCM water, in PySCF, 9 runs (30 atoms): 869 to 1,589 s each on 32 vCPUs (AMD EPYC, Intel Xeon).", "def2-TZVPD single points in PySCF, in four functionals in SMD water, and in ωB97M-V also in C-PCM and a vacuum, 13 runs (30 atoms): 878 to 1,737 s each on 8 vCPUs (AMD EPYC, Intel Xeon).", "relaxation of the lowest candidates by B3LYP-D4 in C-PCM water, in PySCF (18 atoms): 276 s on 8 vCPUs (AMD EPYC).", "vibrations by B3LYP-D4 in C-PCM water, in PySCF (18 atoms): 367 s on 16 vCPUs (AMD EPYC).", "relaxation of the lowest candidates by B3LYP-D4 in C-PCM water, in PySCF, 7 runs (2 to 12 atoms): 12 to 191 s each on 4 vCPUs (AMD EPYC, Intel Xeon).", "vibrations by B3LYP-D4 in C-PCM water, in PySCF, 6 runs (2 to 12 atoms): 7 to 200 s each on 4 vCPUs (AMD EPYC, Intel Xeon).", "def2-TZVPD single points in PySCF, in four functionals in SMD water, and in ωB97M-V also in C-PCM and a vacuum, 6 runs (2 to 18 atoms): 11 to 334 s each on 4 vCPUs (AMD EPYC, Intel Xeon).", "search by a learned potential (OrbMol-v2) plus a model of solvation, 2 runs (2 to 9 atoms): 11 to 130 s each on 4 vCPUs (AMD EPYC)."]}